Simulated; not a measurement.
{"formula": "SrCaMn(PO4)2", "space_group": "P-1", "property": "infrared spectrum", "method": {"name": "r²SCAN+U (U = 1.7 eV on Mn), from the harmonic vibrations at Γ and the Born charges, with those charges from Berry phases, and with the electronic permittivity in HSE06", "program": "dft", "known_error": "In our tests of r²SCAN on 200 measured infrared and Raman lines of 41 crystals, half of the frequencies were within 1.6% and nine in ten within 7%, soft ones worst, but no intensity was compared with a measurement; none of those tests was on a magnet."}, "notes": ["In our tests HSE06's electronic permittivity was 5% below the measured one in MnO, and 7 to 25% below PBEsol+U's in four oxides.", "By symmetry, the optical modes are 39Ag, seen in Raman spectra alone; and 36Au, seen in infrared spectra alone.", "Only a few kinds of bond are examined in naming a mode's motion, so it may also stretch others.", "The lines are at their harmonic, transverse frequencies. Stability away from Γ wasn't calculated. Intensities are areas, averaged over directions and for a mole of the formula as it's written. A relative one has the largest as 100, and is null where symmetry forbids the line. Only the main shares of the kinetic energy are given.", "The remaining notes are on the crystal's structure and ground state.", "In our tests on oxides of divalent Mn or Ni, the gap in r²SCAN with a U was mostly too narrow, by up to 1.8 eV.", "r²SCAN+U can choose the wrong magnetic order, or give one to a crystal that really has none."], "caution": "Some of these results are doubtful; see the notes after them.", "structure": {"cell": {"a": 5.67, "b": 6.88, "c": 9.527, "alpha": 108.96, "beta": 101.29, "gamma": 98.74}, "sites": [["Sr", "2i", 0.2342, 0.1936, 0.4392], ["Ca", "2i", 0.4863, 0.5765, 0.8349], ["Mn", "2i", 0.1326, 0.8369, 0.0598], ["P", "2i", 0.1192, 0.5881, 0.2851], ["P", "2i", 0.3356, 0.0344, 0.7984], ["O", "2i", 0.0838, 0.427, 0.1194], ["O", "2i", 0.1096, 0.4545, 0.6574], ["O", "2i", 0.1222, 0.9639, 0.8654], ["O", "2i", 0.1682, 0.8094, 0.2779], ["O", "2i", 0.2358, 0.0049, 0.6312], ["O", "2i", 0.3517, 0.5542, 0.3815], ["O", "2i", 0.4653, 0.096, 0.1857], ["O", "2i", 0.4694, 0.2679, 0.9025]], "relaxed_in": "r²SCAN+U (U = 1.7 eV on Mn)", "starting_structure": "a calculated one from the Materials Project"}, "values": {"infrared_active_lines": 36, "strongest_line_cm-1": 947, "its_intensity_km_per_mol": 998, "total_intensity_km_per_mol": 8128, "highest_polar_longitudinal_frequency_cm-1": 1158, "lines": [{"frequency_cm-1": 66, "symmetry": "Ag", "relative_intensity": null, "raman_active": true, "kinetic_energy": "Sr 52%, O 27%"}, {"frequency_cm-1": 91, "symmetry": "Au", "relative_intensity": 1, "raman_active": false, "kinetic_energy": "Sr 42%, Mn 35%, O 20%"}, {"frequency_cm-1": 96, "symmetry": "Ag", "relative_intensity": null, "raman_active": true, "kinetic_energy": "Sr 32%, O 25%, Mn 21%"}, {"frequency_cm-1": 105, "symmetry": "Au", "relative_intensity": 8, "raman_active": false, "kinetic_energy": "O 33%, Sr 28%, Ca 23%"}, {"frequency_cm-1": 108, "symmetry": "Ag", "relative_intensity": null, "raman_active": true, "kinetic_energy": "O 56%, P 21%", "motion": "shifts PO₄ groups"}, {"frequency_cm-1": 112, "symmetry": "Au", "relative_intensity": 4, "raman_active": false, "kinetic_energy": "Sr 54%, Mn 29%"}, {"frequency_cm-1": 116, "symmetry": "Ag", "relative_intensity": null, "raman_active": true, "kinetic_energy": "O 26%, Mn 25%, Sr 24%"}, {"frequency_cm-1": 118, "symmetry": "Ag", "relative_intensity": null, "raman_active": true, "kinetic_energy": "Sr 36%, O 24%, Ca 15%"}, {"frequency_cm-1": 126, "symmetry": "Au", "relative_intensity": 4, "raman_active": false, "kinetic_energy": "O 65%"}, {"frequency_cm-1": 133, "symmetry": "Ag", "relative_intensity": null, "raman_active": true, "kinetic_energy": "Sr 70%"}, {"frequency_cm-1": 135, "symmetry": "Au", "relative_intensity": 9, "raman_active": false, "kinetic_energy": "O 52%, Sr 24%"}, {"frequency_cm-1": 140, "symmetry": "Ag", "relative_intensity": null, "raman_active": true, "kinetic_energy": "O 49%, Sr 25%, Mn 15%"}, {"frequency_cm-1": 142, "symmetry": "Ag", "relative_intensity": null, "raman_active": true, "kinetic_energy": "O 50%, Mn 35%"}, {"frequency_cm-1": 151, "symmetry": "Au", "relative_intensity": 11, "raman_active": false, "kinetic_energy": "O 38%, Mn 25%"}, {"frequency_cm-1": 162, "symmetry": "Ag", "relative_intensity": null, "raman_active": true, "kinetic_energy": "O 36%, Mn 22%, P 18%"}, {"frequency_cm-1": 164, "symmetry": "Au", "relative_intensity": 15, "raman_active": false, "kinetic_energy": "O 58%, Mn 15%"}, {"frequency_cm-1": 171, "symmetry": "Ag", "relative_intensity": null, "raman_active": true, "kinetic_energy": "O 53%, Mn 39%"}, {"frequency_cm-1": 179, "symmetry": "Au", "relative_intensity": 4, "raman_active": false, "kinetic_energy": "O 76%"}, {"frequency_cm-1": 180, "symmetry": "Ag", "relative_intensity": null, "raman_active": true, "kinetic_energy": "O 56%, Sr 22%"}, {"frequency_cm-1": 188, "symmetry": "Au", "relative_intensity": 13, "raman_active": false, "kinetic_energy": "O 52%, Sr 22%"}, {"frequency_cm-1": 202, "symmetry": "Ag", "relative_intensity": null, "raman_active": true, "kinetic_energy": "O 76%"}, {"frequency_cm-1": 204, "symmetry": "Ag", "relative_intensity": null, "raman_active": true, "kinetic_energy": "O 82%", "motion": "turns PO₄ groups"}, {"frequency_cm-1": 211, "symmetry": "Ag", "relative_intensity": null, "raman_active": true, "kinetic_energy": "O 63%, P 19%", "motion": "shifts PO₄ groups"}, {"frequency_cm-1": 212, "symmetry": "Au", "relative_intensity": 14, "raman_active": false, "kinetic_energy": "O 60%, Mn 16%"}, {"frequency_cm-1": 216, "symmetry": "Au", "relative_intensity": 6, "raman_active": false, "kinetic_energy": "O 63%, Mn 17%"}, {"frequency_cm-1": 221, "symmetry": "Au", "relative_intensity": 13, "raman_active": false, "kinetic_energy": "O 70%"}, {"frequency_cm-1": 230, "symmetry": "Ag", "relative_intensity": null, "raman_active": true, "kinetic_energy": "O 76%, P 19%"}, {"frequency_cm-1": 230, "symmetry": "Au", "relative_intensity": 8, "raman_active": false, "kinetic_energy": "O 68%, P 16%"}, {"frequency_cm-1": 248, "symmetry": "Ag", "relative_intensity": null, "raman_active": true, "kinetic_energy": "O 61%, Mn 22%"}, {"frequency_cm-1": 257, "symmetry": "Ag", "relative_intensity": null, "raman_active": true, "kinetic_energy": "O 34%, Ca 28%, Mn 26%"}, {"frequency_cm-1": 257, "symmetry": "Au", "relative_intensity": 19, "raman_active": false, "kinetic_energy": "O 60%, Ca 25%"}, {"frequency_cm-1": 267, "symmetry": "Au", "relative_intensity": 12, "raman_active": false, "kinetic_energy": "O 44%, Ca 42%"}, {"frequency_cm-1": 281, "symmetry": "Ag", "relative_intensity": null, "raman_active": true, "kinetic_energy": "O 45%, Ca 39%"}, {"frequency_cm-1": 283, "symmetry": "Au", "relative_intensity": 14, "raman_active": false, "kinetic_energy": "O 58%, Ca 34%"}, {"frequency_cm-1": 289, "symmetry": "Ag", "relative_intensity": null, "raman_active": true, "kinetic_energy": "Ca 46%, O 44%"}, {"frequency_cm-1": 293, "symmetry": "Au", "relative_intensity": 24, "raman_active": false, "kinetic_energy": "Ca 42%, O 38%"}, {"frequency_cm-1": 294, "symmetry": "Ag", "relative_intensity": null, "raman_active": true, "kinetic_energy": "O 62%, Ca 24%"}, {"frequency_cm-1": 312, "symmetry": "Ag", "relative_intensity": null, "raman_active": true, "kinetic_energy": "O 54%, Ca 18%, Mn 15%"}, {"frequency_cm-1": 324, "symmetry": "Au", "relative_intensity": 17, "raman_active": false, "kinetic_energy": "O 51%, Mn 34%", "motion": "stretches Mn–O"}, {"frequency_cm-1": 418, "symmetry": "Ag", "relative_intensity": null, "raman_active": true, "kinetic_energy": "O 99%", "motion": "bends PO₄ groups"}, {"frequency_cm-1": 423, "symmetry": "Ag", "relative_intensity": null, "raman_active": true, "kinetic_energy": "O 96%", "motion": "bends PO₄ groups"}, {"frequency_cm-1": 426, "symmetry": "Au", "relative_intensity": 1, "raman_active": false, "kinetic_energy": "O 98%", "motion": "bends PO₄ groups"}, {"frequency_cm-1": 427, "symmetry": "Au", "relative_intensity": 2, "raman_active": false, "kinetic_energy": "O 95%", "motion": "bends PO₄ groups"}, {"frequency_cm-1": 437, "symmetry": "Ag", "relative_intensity": null, "raman_active": true, "kinetic_energy": "O 97%", "motion": "bends PO₄ groups"}, {"frequency_cm-1": 440, "symmetry": "Au", "relative_intensity": 2, "raman_active": false, "kinetic_energy": "O 96%", "motion": "bends PO₄ groups"}, {"frequency_cm-1": 467, "symmetry": "Ag", "relative_intensity": null, "raman_active": true, "kinetic_energy": "O 96%", "motion": "bends PO₄ groups"}, {"frequency_cm-1": 475, "symmetry": "Au", "relative_intensity": 0, "raman_active": false, "kinetic_energy": "O 94%", "motion": "bends PO₄ groups"}, {"frequency_cm-1": 548, "symmetry": "Au", "relative_intensity": 15, "raman_active": false, "kinetic_energy": "O 74%, P 25%", "motion": "bends PO₄ groups"}, {"frequency_cm-1": 548, "symmetry": "Ag", "relative_intensity": null, "raman_active": true, "kinetic_energy": "O 74%, P 25%", "motion": "bends PO₄ groups"}, {"frequency_cm-1": 551, "symmetry": "Au", "relative_intensity": 24, "raman_active": false, "kinetic_energy": "O 75%, P 24%", "motion": "bends PO₄ groups"}, {"frequency_cm-1": 555, "symmetry": "Ag", "relative_intensity": null, "raman_active": true, "kinetic_energy": "O 75%, P 24%", "motion": "bends PO₄ groups"}, {"frequency_cm-1": 558, "symmetry": "Au", "relative_intensity": 20, "raman_active": false, "kinetic_energy": "O 77%, P 22%", "motion": "bends PO₄ groups"}, {"frequency_cm-1": 567, "symmetry": "Au", "relative_intensity": 10, "raman_active": false, "kinetic_energy": "O 73%, P 25%", "motion": "bends PO₄ groups"}, {"frequency_cm-1": 567, "symmetry": "Ag", "relative_intensity": null, "raman_active": true, "kinetic_energy": "O 77%, P 23%", "motion": "bends PO₄ groups"}, {"frequency_cm-1": 575, "symmetry": "Ag", "relative_intensity": null, "raman_active": true, "kinetic_energy": "O 79%, P 20%", "motion": "bends PO₄ groups"}, {"frequency_cm-1": 592, "symmetry": "Ag", "relative_intensity": null, "raman_active": true, "kinetic_energy": "O 74%, P 25%", "motion": "bends PO₄ groups"}, {"frequency_cm-1": 596, "symmetry": "Au", "relative_intensity": 7, "raman_active": false, "kinetic_energy": "O 79%, P 19%", "motion": "bends PO₄ groups"}, {"frequency_cm-1": 609, "symmetry": "Au", "relative_intensity": 13, "raman_active": false, "kinetic_energy": "O 73%, P 25%", "motion": "bends PO₄ groups"}, {"frequency_cm-1": 617, "symmetry": "Ag", "relative_intensity": null, "raman_active": true, "kinetic_energy": "O 78%, P 18%", "motion": "bends PO₄ groups"}, {"frequency_cm-1": 918, "symmetry": "Au", "relative_intensity": 11, "raman_active": false, "kinetic_energy": "O 94%", "motion": "stretches P–O"}, {"frequency_cm-1": 924, "symmetry": "Ag", "relative_intensity": null, "raman_active": true, "kinetic_energy": "O 96%", "motion": "stretches P–O"}, {"frequency_cm-1": 947, "symmetry": "Au", "relative_intensity": 100, "raman_active": false, "kinetic_energy": "O 61%, P 38%", "motion": "stretches P–O antisymmetrically"}, {"frequency_cm-1": 951, "symmetry": "Ag", "relative_intensity": null, "raman_active": true, "kinetic_energy": "O 59%, P 41%", "motion": "stretches P–O antisymmetrically"}, {"frequency_cm-1": 958, "symmetry": "Ag", "relative_intensity": null, "raman_active": true, "kinetic_energy": "O 96%", "motion": "stretches P–O"}, {"frequency_cm-1": 958, "symmetry": "Au", "relative_intensity": 19, "raman_active": false, "kinetic_energy": "O 91%", "motion": "stretches P–O"}, {"frequency_cm-1": 966, "symmetry": "Au", "relative_intensity": 67, "raman_active": false, "kinetic_energy": "O 61%, P 39%", "motion": "stretches P–O antisymmetrically"}, {"frequency_cm-1": 977, "symmetry": "Au", "relative_intensity": 81, "raman_active": false, "kinetic_energy": "O 61%, P 39%", "motion": "stretches P–O antisymmetrically"}, {"frequency_cm-1": 981, "symmetry": "Ag", "relative_intensity": null, "raman_active": true, "kinetic_energy": "O 61%, P 39%", "motion": "stretches P–O antisymmetrically"}, {"frequency_cm-1": 1007, "symmetry": "Ag", "relative_intensity": null, "raman_active": true, "kinetic_energy": "O 62%, P 38%", "motion": "stretches P–O antisymmetrically"}, {"frequency_cm-1": 1049, "symmetry": "Au", "relative_intensity": 89, "raman_active": false, "kinetic_energy": "O 58%, P 42%", "motion": "stretches P–O antisymmetrically"}, {"frequency_cm-1": 1052, "symmetry": "Ag", "relative_intensity": null, "raman_active": true, "kinetic_energy": "O 58%, P 42%", "motion": "stretches P–O antisymmetrically"}, {"frequency_cm-1": 1080, "symmetry": "Au", "relative_intensity": 65, "raman_active": false, "kinetic_energy": "O 57%, P 43%", "motion": "stretches P–O antisymmetrically"}, {"frequency_cm-1": 1085, "symmetry": "Ag", "relative_intensity": null, "raman_active": true, "kinetic_energy": "O 56%, P 44%", "motion": "stretches P–O antisymmetrically"}, {"frequency_cm-1": 1092, "symmetry": "Au", "relative_intensity": 90, "raman_active": false, "kinetic_energy": "O 58%, P 42%", "motion": "stretches P–O antisymmetrically"}, {"frequency_cm-1": 1138, "symmetry": "Ag", "relative_intensity": null, "raman_active": true, "kinetic_energy": "O 56%, P 43%", "motion": "stretches P–O antisymmetrically"}]}, "ground_state": {"method": "r²SCAN+U", "program": "dft", "energy_above_hull_meV_per_atom": 16, "magnetic_order": "antiferromagnetic"}, "notes_on_the_results": {"notes": ["The second strongest line, at 1092 cm⁻¹, is 90% as strong as the strongest, so a small error could make them change places.", "The Born charges, as means over directions and each element's atoms, are 2.61 for Sr, 2.39 for Ca, 2.35 for Mn, 3.38 for P and −1.76 for O. A line's dipole needn't follow from the mean Born charges, since their principal values run from −2.64 to −1.12 for O."]}, "run_times": {"this_property": ["r²SCAN+U finite-difference Γ-point phonons with their ground state (52 atoms, 16 k-points, spin-polarised): 31 min on 16 vCPUs (Intel Xeon).", "r²SCAN+U single point with Berry-phase polarisation, 79 runs (52 atoms, 24 k-points, spin-polarised): 25 to 75 s each on 16 vCPUs, summing to 61 min.", "HSE06 single point (52 atoms, 6 k-points, spin-polarised): 69 s on 16 vCPUs (AMD EPYC).", "HSE06 DFPT permittivity and Born charges with their ground state (52 atoms, 6 k-points, further k-points of its own for the field's response, spin-polarised): 10 min on 32 vCPUs (AMD EPYC).", "Together these used 31 vCPU-hours."]}}